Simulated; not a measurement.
{"material": "amorphous Ge₃₁Sb₃₁Se₃₈", "family": "infrared chalcogenide glasses", "design": {"base": "Ge", "second": "Sb", "second_percent": 31, "third": "Se", "third_percent": 38, "fourth": null, "fourth_percent": 0}, "nominal_atomic_percent": {"Ge": 31.0, "Sb": 31.0, "Se": 38.0}, "method": "A learned potential (a NEP) cooled 6 melts of about 100 atoms (starting temperature 1200 K) at 0.7 K/ps, under 0.3 GPa, and another, PET-MAD, annealed them. r²SCAN+rVV10 then relaxed each glass's atoms and volume at 0 K. The melts were cooled under a load, which was chosen to bring six trial glasses near their measured densities. So fast a quench leaves more disorder than a real glass has, and the composition may really crystallise or unmix. VASP then calculated the cells in r²SCAN+rVV10 at one k-point, without spin. A learned potential proposes how the ions follow a strain or a field, and directions in which it slides are pinned. That can leave one cell's modulus a fifth too high. The moduli are Voigt's averages, an upper bound. Neighbours are counted within 0.4 Å of the sum of their covalent radii but not across four-membered rings, and their means are over the atoms. The mean bond length averages each kind of bond's median. The formation energy is from the elements' crystals and molecules, with no correction. The electrons' responses are plain r²SCAN's. The spectrum is of independent electrons on a finer mesh, with the empty bands raised by HSE06's shift. Tauc's line is fitted where α is 100,000 to 400,000 per cm. The index is at 1550 nm, from that spectrum alone. The index leaves out the defects' absorption, below the Tauc gap or under 0.25 eV in r²SCAN. A nearly gapless cell's index can be a fifth from the others'.", "check_against_measurements": {"summary": "Against measurements on chalcogenide films and glasses, this method's mean error, and its root-mean-square error in a change, were: density 3% low and 4% (32 cases, and 1 with no value); Young's modulus 14% low and 20% (32 cases); index 7% high and 11% (18 cases); dielectric constant κ 4% high and 24% (8 cases, and 2 with no value); Tauc gap 22% low and 29% (27 cases). Over amorphous materials of all sorts, they were 1% high and 2% for 50 bond lengths, and 1% high and 13% for 53 coordination numbers. Between like materials the Tauc gap did no better than predicting no change. There were too few cases to judge dielectric constant κ. No formation energy or thermal conductivity was compared.", "properties": {"density": {"bar": "met", "least_change_taken_as_resolved": "10%"}, "Young's modulus": {"bar": "missed, with an error in a change of 20%, against a bar of 13% and 44% for predicting no change", "least_change_taken_as_resolved": "22%"}, "refractive index": {"bar": "missed, with an error in a change of 11%, against a bar of 3.5% and 22% for predicting no change", "least_change_taken_as_resolved": "13%"}, "mean bond length": {"bar": "missed, with an error in a change of 2.7% among films, against a bar of 2% and 22% for predicting no change", "least_change_taken_as_resolved": "4%"}, "mean coordination number": {"bar": "missed, with an error in a change of 13% (15% among films), against a bar of 10% and 69% for predicting no change", "least_change_taken_as_resolved": "17%"}}, "failed": {"Tauc gap, between like materials": "an error in a change of 29%, against a bar of 9% and 24% for predicting no change"}}, "remarks": ["Tauc's line is fitted to the cells' mean r²SCAN spectrum of independent electrons, raised by that much, where α is 100,000 to 400,000 cm⁻¹."], "density_g_per_cm3": {"mean": 5.194, "standard_error": 0.024, "cells": 6}, "youngs_modulus_gpa": {"mean": 28.551, "standard_error": 0.985, "cells": 6}, "refractive_index": {"mean": 4.38, "standard_error": 0.054, "cells": 4}, "static_dielectric_constant": {"mean": 26.025, "standard_error": 1.035, "cells": 3}, "tauc_gap_ev": {"mean": 0.603, "standard_error": 0.026, "cells": 4}, "mean_coordination": {"mean": 2.973, "standard_error": 0.014, "cells": 6}, "mean_bond_length_angstrom": {"mean": 2.594, "standard_error": 0.001, "cells": 6}, "formation_energy_ev_per_atom": {"mean": -0.05, "standard_error": 0.002, "cells": 6}, "neighbours": {"Ge": {"Ge": {"number": 0.882, "median_distance_angstrom": 2.496}, "Sb": {"number": 0.909, "median_distance_angstrom": 2.702}, "Se": {"number": 1.978, "median_distance_angstrom": 2.427}}, "Sb": {"Ge": {"number": 0.909, "median_distance_angstrom": 2.702}, "Sb": {"number": 1.462, "median_distance_angstrom": 2.911}, "Se": {"number": 0.737, "median_distance_angstrom": 2.65}}, "Se": {"Ge": {"number": 1.614, "median_distance_angstrom": 2.427}, "Sb": {"number": 0.601, "median_distance_angstrom": 2.65}}}, "spectrum": {"note": "Near and below the gap it includes the defect states that so fast a quench leaves.", "photon_energy_ev": [0.1, 0.6, 1.1, 1.6, 2.1, 2.6, 3.1, 3.6], "epsilon_2": [0.0, 1.965, 6.174, 10.514, 12.765, 14.263, 14.423, 14.369]}, "notes_on_the_results": {"remarks": ["Cell 3 gave no response to a field. Its ε∞ was very uneven or far too large, as a level in the gap can make it, and is left out.", "HSE06's highest filled and lowest empty levels at Γ, which may be a defect's, lie 0.68, 0.72, 0.67, 0.97 eV apart in the cells. It puts the six levels on each side of the gap 0.29 eV further apart, on average, than r²SCAN does.", "The cells' own indices are 4.310, 4.533, 4.298, 4.403, and those cells' mean density is 5.213 g/cm³.", "These cells' mean spectrum absorbs at the index's wavelength (α is about 40,000 cm⁻¹), so that figure is the real part."]}, "run_times": ["melt and quench on a learned NEP in LAMMPS, and an anneal on PET-MAD-S 1.6, 6 runs (97 to 103 atoms): 1,110 to 1,207 s each on 4 vCPUs (AMD EPYC).", "r²SCAN+rVV10 relaxation in VASP, 6 runs (97 to 103 atoms): 480 to 1,191 s each on 16 vCPUs (AMD EPYC, Intel Xeon).", "r²SCAN response to a field in VASP, 4 runs (97 to 103 atoms): 1,460 to 3,499 s each on 16 vCPUs (AMD EPYC, Intel Xeon).", "r²SCAN+rVV10 force constants in VASP, 4 runs (97 to 103 atoms): 322 to 504 s each on 16 vCPUs (Intel Xeon).", "r²SCAN+rVV10 elastic constants in VASP, 6 runs (97 to 103 atoms): 605 to 1,240 s each on 16 vCPUs (AMD EPYC, Intel Xeon).", "HSE06 levels in VASP, 4 runs (97 to 103 atoms): 158 to 250 s each on 16 vCPUs (AMD EPYC, Intel Xeon).", "r²SCAN optical spectrum in VASP, 4 runs (97 to 103 atoms): 410 to 705 s each on 16 vCPUs (AMD EPYC, Intel Xeon)."]}